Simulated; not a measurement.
{"formula": "Ba2PdO3", "space_group": "Immm", "property": "orbital make-up of the electronic states", "method": {"name": "r²SCAN, with Löwdin's projections of the states", "program": "our DFT code", "known_error": "In our tests on 61 crystals, our DFT code and VASP agreed within 0.05 eV on a centre and 1 point on a share nine times in ten, but another choice of orbitals often changes a share by 10 to 60% of itself, and typically moves a centre by 0.1 eV, or by 0.3 for an early metal's d and 0.7 for a metal's p."}, "notes": ["Our DFT code projects the states on free atoms' orbitals, made orthogonal by Löwdin's method, and our own script averages over energy, so counts and shares are approximate.", "A shell's centre is the mean energy of the middle 80% of its filled states, over all its element's atoms, and its marks are the means around their 10% and 90% points. Its count includes its share of the bonds, so a formally empty shell has one too.", "What a shell has below the lowest energy that is counted, as in the 2s bands of N, O and F, is left out, so its count can be short.", "Energies are from the valence-band top, and states are counted down to −12 eV, or −17 for Ba 5p. A shell may have gaps between its marks, so its centre is a mean and needn't be a level. Weight in a distant band can pull a mark far out, and the centre too.", "The shares of the highest filled and the lowest empty state are means over any states that are degenerate with them. Those within 0.3 eV can differ, since a flatter band nearby can outweigh that state.", "The rest of the states lies in shells that aren't named, such as most elements' outer s, or in no orbital, as between the atoms. Most metals' empty p shells aren't projected on, so their neighbours' counts and shares take in part of that weight.", "The empty d shell of Ba is projected on for the shares, and not for the counts.", "The d shell of Ba is wide enough to take in part of the neighbours' states, so its weight in the filled states can be too high.", "These states are calculated without spin–orbit coupling, which would split Ba 5p."], "caution": "The crystal's structure or ground state is in some doubt; see the notes after the results.", "structure": {"cell": {"a": 3.847, "b": 4.101, "c": 13.315}, "sites": [["Ba", "4i", 0, 0, 0.3546], ["Pd", "2a", 0, 0, 0], ["O", "2d", 0.5, 0, 0.5], ["O", "4i", 0, 0, 0.1546]], "relaxed_in": "r²SCAN", "starting_structure": "a measured one from the Crystallography Open Database"}, "values": {"filled_shells": {"Ba 5p": {"electrons_per_atom": 5.8, "centre_eV": -11.68, "lower_mark_eV": -12.1, "upper_mark_eV": -10.6}, "Pd 4d": {"electrons_per_atom": 8.6, "centre_eV": -2.73, "lower_mark_eV": -4.8, "upper_mark_eV": -0.7}, "O 2p": {"electrons_per_atom": 5.2, "centre_eV": -2.57, "lower_mark_eV": -4.9, "upper_mark_eV": -0.8}}, "shares_within_0.3_eV_of_the_valence_band_top_percent": {"O 2p": 52, "Pd 4d": 41, "Ba 5d": 3, "the rest": 4}, "shares_within_0.3_eV_of_the_conduction_band_bottom_percent": {"Pd 4d": 54, "O 2p": 23, "Ba 5d": 4, "the rest": 19}, "shares_of_the_highest_filled_state_percent": {"O 2p": 55, "Pd 4d": 39, "Ba 5d": 1, "the rest": 4}, "shares_of_the_lowest_empty_state_percent": {"Pd 4d": 57, "O 2p": 18, "Ba 5d": 4, "the rest": 22}}, "ground_state": {"method": "r²SCAN", "program": "our DFT code", "energy_above_hull_meV_per_atom": 0, "magnetic_order": "none"}, "notes_on_the_results": {"notes": ["The highest energy at which Ba 5p holds most of the states is −11.17 eV, and the next band begins 4.65 eV above that.", "The remaining notes are on the crystal's structure and ground state.", "In r²SCAN, a gap as narrow as this crystal's is often half the real one, or less."]}, "run_times": {"this_property": ["Our DFT code, r²SCAN single point with density of states, 2 runs (6 atoms, 8×8×8 k-mesh, 15×15×15 k-mesh for the density of states): 19 to 22 s each on 16 vCPUs.", "Of these, the runs added for the analysis of the shells used 5.9 vCPU-minutes.", "Of these, the runs added for the analysis of the band edges used 5.1 vCPU-minutes."]}}